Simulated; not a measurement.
{"formula": "Y3BSe6", "space_group": "Cmc2_1", "property": "orbital make-up of the electronic states", "method": {"name": "r²SCAN+rVV10, with Löwdin's projections of the states", "program": "our DFT code", "known_error": "In our tests on 61 crystals, our DFT code and VASP agreed within 0.05 eV on a centre and 1 point on a share nine times in ten, but another choice of orbitals often changes a share by 10 to 60% of itself, and typically moves a centre by 0.1 eV, or by 0.3 for an early metal's d and 0.7 for a metal's p."}, "notes": ["Our DFT code projects the states on free atoms' orbitals, made orthogonal by Löwdin's method, and our own script averages over energy, so counts and shares are approximate.", "A shell's centre is the mean energy of the middle 80% of its filled states, over all its element's atoms, and its marks are the means around their 10% and 90% points. Its count includes its share of the bonds, so a formally empty shell has one too.", "Energies are from the valence-band top, and states are counted down to −17 eV. A shell may have gaps between its marks, so its centre is a mean and needn't be a level. Weight in a distant band can pull a mark far out, and the centre too.", "The shares of the highest filled and the lowest empty state are means over any states that are degenerate with them. Those within 0.3 eV can differ, since a flatter band nearby can outweigh that state.", "The rest of the states lies in shells that aren't named, such as most elements' outer s, or in no orbital, as between the atoms. Most metals' empty p shells aren't projected on, so their neighbours' counts and shares take in part of that weight.", "The d shell of Y is wide enough to take in part of the neighbours' states, so its weight in the filled states can be too high.", "These states are calculated without spin–orbit coupling, which would split Se 4p.", "The remaining notes are on the crystal's structure and ground state.", "The gap in r²SCAN+rVV10 is typically 20 to 30% too narrow, by our tests."], "structure": {"cell": {"a": 11.049, "b": 13.554, "c": 6.511}, "sites": [["Y", "4a", 0, 0.0985, 0], ["Y", "8b", 0.1815, 0.4001, 0.1093], ["B", "4a", 0, 0.3023, 0.6545], ["Se", "4a", 0, 0.2891, 0.3366], ["Se", "4a", 0, 0.4474, 0.773], ["Se", "8b", 0.1524, 0.2412, 0.7956], ["Se", "8b", 0.163, 0.0363, 0.3042]], "relaxed_in": "r²SCAN+rVV10", "starting_structure": "a calculated one from the Alexandria database"}, "values": {"filled_shells": {"Y 4d": {"electrons_per_atom": 1.8, "centre_eV": null, "lower_mark_eV": null, "upper_mark_eV": -0.7}, "B 2p": {"electrons_per_atom": 2.3, "centre_eV": null, "lower_mark_eV": null, "upper_mark_eV": -2.1}, "Se 4p": {"electrons_per_atom": 4.6, "centre_eV": -2.19, "lower_mark_eV": -4.5, "upper_mark_eV": -0.5}}, "shares_within_0.3_eV_of_the_valence_band_top_percent": {"Se 4p": 86, "Y 4d": 11, "B 2p": 1, "the rest": 2}, "shares_within_0.3_eV_of_the_conduction_band_bottom_percent": {"Y 4d": 72, "Se 4p": 10, "B 2p": 2, "the rest": 16}, "shares_of_the_highest_filled_state_percent": {"Se 4p": 94, "Y 4d": 3, "B 2p": 1, "the rest": 2}, "shares_of_the_lowest_empty_state_percent": {"Y 4d": 78, "Se 4p": 6, "B 2p": 2, "the rest": 14}}, "ground_state": {"method": "r²SCAN+rVV10", "program": "our DFT code", "energy_above_hull_meV_per_atom": 71, "magnetic_order": "none"}, "notes_on_the_results": {"notes": ["Part of Y 4d lies far down, among the s bands, which pull its lower mark down to −10.9 eV, and can pull its centre too, which comes out at −2.98 eV, so neither is given as a value.", "Part of B 2p lies far down, among the s bands, which pull its lower mark down to −12.5 eV, and can pull its centre too, which comes out at −5.77 eV, so neither is given as a value."]}, "run_times": {"this_property": ["Our DFT code, r²SCAN+rVV10 single point with density of states (20 atoms, 36 k-points, 441-point k-mesh for the density of states): 82 s on 16 vCPUs (AMD EPYC)."]}}